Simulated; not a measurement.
{"material": "amorphous SiO₂/largely crystalline HfO₂ with an oxide layer of 75% Lu and 25% Ho", "family": "dipole layers between amorphous silica and largely crystalline hafnia", "design": {"dopant": "Ho", "codopant": "Lu", "share": 75}, "added_cations_1e14_per_cm2": {"Ho": 1.81, "Lu": 5.44}, "method": "Learned potentials made this structure. NEP89 quenched the two films, and PET-MAD relaxed them, and then, with every mass set to 25 u, melted the middle of the stack at 5000 K, held it at 3200 K for 4.5 ps, cooled it to 1400 K in 9 ps and then to 100 K, and relaxed it. r²SCAN in our DFT code at 500 eV (PAW, Γ point, dipole correction) then relaxed it for up to 12 steps, towards 0.12 eV/Å. Atoms tagged 0 stayed where the potentials put them, and those tagged 2 moved as one body. The undoped stacks' and crystalline oxides' values were calculated beforehand in our DFT code, with the same PAW files. A threshold shift is the vacuum step of a blank, which is the same stack with a layer of HfO₂, less this stack's. The learned potential is poor for open 4f shells, so it melted Y in place of Ho, and only the DFT relaxation tells the two apart. There Ho is trivalent, with its 4f electrons held in the core, so their levels are left out of the gap.", "check_against_measurements": "This method missed its check: for six elements, differences between mean shifts were 0.32 V off, where 0.25 was allowed and predicting no change gives 0.44. That supports a large change's direction, and not its size. The other quantities are unchecked. No measured shift was compared for Ho. No measured shift was compared for Lu.", "limits": "There is no silicon channel, gate metal or fixed charge, and the layer was put at the interface by hand. The potentials have no explicit long-range electrostatics. PET-MAD's energies favour large dipoles more than r²SCAN's do, so it probably exaggerates differences between layers. The slab's free faces can set its gap. The melt's height is fixed by an assumed volume for each oxide, which the added thickness mostly repeats.", "note": "This is one small glass. Its step scatters from glass to glass by 0.6 to 1.2 V, depending on the layer, so only the mean of many is a prediction. A state's shares are as our DFT code divides it among the atoms, and another division would give other shares.", "caution": "Some of these results are doubtful; see the notes after them.", "zero_of_the_shifts": "The blank only adds HfO₂ to HfO₂, which should shift nothing, yet its vacuum step lies 0.26 ± 0.05 V from that of the stack with no layer, for an unknown cause. So the zero of these shifts is unsure by about that much, and those from the blank were mostly more negative than the measured ones. This layer's mean shift is negative from the blank and positive from the stack with no layer, so the calculation doesn't show which way it moves a threshold.", "threshold_shift_of_all_cells_V": {"mean": -0.136, "standard_error": 0.077, "cells": 128, "mean_from_the_stack_with_no_layer": 0.129}, "r2SCAN": {"vacuum_step_hafnia_less_silica_eV": -0.099, "slab_gap_eV": 4.109, "highest_filled_state_shares": {"Si": 0.0, "O": 0.95, "Hf": 0.04, "Lu": 0.0, "Ho": 0.0}, "lowest_empty_state_shares": {"Si": 0.13, "O": 0.66, "Hf": 0.09, "Lu": 0.05, "Ho": 0.06}, "threshold_shift_V": -1.68, "largest_force_left_eV_per_angstrom": 0.29, "dopants": {"Ho": {"effective_coordination_number": 5.03, "oxygen_bond_angstrom": 2.243, "share_of_its_oxygens_on_Si": 0.27, "share_of_its_oxygens_on_Hf": 0.82}, "Lu": {"effective_coordination_number": 4.89, "oxygen_bond_angstrom": 2.216, "share_of_its_oxygens_on_Si": 0.32, "share_of_its_oxygens_on_Hf": 0.75}}, "Si_O_Si_bridges": 43, "oxygens_on_one_Si": 10, "O_O_bonds": 0}, "structure_from_the_learned_potentials": {"cell_angstrom": [10.5, 10.5, 29.0], "elements": "Si O O Si O O O O O O O O O O Si O O O O Si O Si O Si O O O Si O O Si O Si Si O O O O O Si O O Si Si Si Si Si O O O O O O Si Si O O O Si Si Si Si O O O O O O Si Si O O O O O Hf O O Hf Hf O O O Hf Hf O Hf O Hf O O Hf O O O O O O O O O O Hf Hf O Hf O Hf Hf Hf O O Hf O O O O O O O O Hf O O O O O O Hf O O Hf O Hf Hf O Hf O Hf Hf Hf O O O O Lu Lu O O O Lu Lu O O Ho Lu O O O Ho O O Lu O", "tags": "01100000110010110111111101010010011001101110101111100110110000110000011012222112121222122211122222122121112111112111221112112121122211112221212211111111111111111111", "positions_angstrom": [[5.218, 5.362, 7.955], [0.814, 6.121, 11.765], [7.976, 3.815, 9.165], [4.324, 3.213, 6.066], [1.137, 1.319, 5.882], [6.629, 0.207, 6.084], [0.399, 10.289, 8.036], [4.559, 6.758, 7.396], [4.106, 5.213, 11.735], [4.005, 2.661, 12.024], [2.836, 3.386, 5.424], [2.194, 7.564, 6.612], [0.683, 8.058, 9.964], [7.838, 1.337, 8.202], [1.337, 3.003, 9.334], [9.282, 6.07, 9.984], [4.456, 1.588, 6.195], [8.936, 9.242, 9.544], [5.17, 8.971, 12.853], [10.08, 1.389, 11.315], [5.458, 5.424, 9.535], [4.469, 9.795, 9.398], [4.154, 0.409, 10.586], [5.068, 1.565, 11.32], [0.028, 6.51, 5.464], [7.322, 9.393, 11.619], [10.154, 7.907, 7.617], [10.321, 6.97, 10.863], [5.563, 3.87, 5.19], [4.366, 4.037, 7.489], [3.071, 3.972, 11.617], [4.326, 9.26, 6.243], [7.028, 4.199, 5.892], [9.275, 4.783, 9.014], [2.672, 7.99, 16.826], [3.38, 8.829, 8.608], [7.637, 2.713, 6.1], [5.376, 8.684, 10.114], [6.608, 4.276, 11.729], [1.472, 2.885, 6.161], [1.146, 6.015, 14.487], [9.346, 7.827, 11.831], [5.979, 8.433, 11.591], [0.607, 7.782, 6.294], [0.764, 5.241, 13.141], [0.201, 0.11, 6.415], [8.843, 9.213, 11.177], [6.237, 6.844, 11.658], [0.806, 1.729, 10.281], [5.862, 1.286, 12.724], [3.175, 3.532, 15.25], [1.792, 2.91, 7.752], [9.182, 0.542, 6.103], [5.65, 5.416, 11.157], [7.586, 2.274, 9.509], [9.522, 5.233, 7.513], [6.1, 2.083, 10.152], [2.59, 3.676, 10.103], [10.381, 8.952, 8.849], [7.81, 1.194, 6.6], [5.103, 0.162, 6.636], [3.623, 8.076, 7.183], [0.069, 3.961, 9.476], [8.621, 1.917, 10.738], [5.194, 0.178, 8.244], [0.514, 9.245, 5.579], [6.644, 5.122, 7.187], [0.252, 3.848, 5.687], [9.777, 5.136, 5.926], [1.915, 2.764, 15.988], [1.872, 4.084, 12.692], [8.309, 4.967, 5.204], [1.761, 10.201, 18.304], [5.557, 8.449, 21.985], [5.559, 5.73, 21.801], [2.061, 6.985, 23.382], [2.06, 5.731, 21.801], [3.479, 7.162, 19.7], [9.164, 3.754, 19.312], [5.555, 1.729, 23.374], [7.272, 9.934, 20.196], [3.806, 0.436, 23.739], [3.695, 9.754, 20.228], [7.306, 9.567, 22.271], [0.308, 4.322, 22.288], [2.055, 3.204, 21.992], [5.485, 0.123, 19.581], [7.304, 2.877, 23.808], [9.054, 1.729, 23.377], [9.057, 3.208, 21.996], [10.197, 1.94, 19.196], [4.659, 8.402, 16.548], [5.983, 1.346, 15.35], [7.306, 8.131, 23.805], [2.051, 0.481, 21.788], [9.061, 5.736, 21.807], [9.054, 0.482, 21.788], [2.059, 8.451, 21.984], [6.734, 1.557, 18.618], [0.305, 2.876, 23.81], [5.556, 0.478, 21.787], [4.046, 4.557, 20.159], [3.807, 4.319, 22.281], [2.047, 8.689, 19.538], [9.234, 5.641, 18.708], [5.43, 6.623, 19.931], [3.809, 8.133, 23.804], [2.136, 5.481, 19.627], [6.36, 5.309, 16.35], [9.763, 0.834, 14.7], [5.82, 5.551, 18.351], [0.088, 9.609, 15.4], [5.558, 6.983, 23.384], [2.398, 1.913, 17.268], [5.31, 9.063, 18.279], [2.572, 4.957, 17.864], [7.304, 0.435, 23.744], [3.811, 5.688, 23.756], [9.03, 8.574, 18.234], [4.25, 1.855, 19.456], [9.744, 4.683, 13.433], [3.808, 9.568, 22.267], [5.71, 3.422, 17.046], [8.418, 3.607, 17.392], [7.308, 5.688, 23.761], [0.856, 7.044, 19.505], [9.058, 8.454, 21.993], [0.206, 9.438, 20.216], [7.368, 2.0, 16.691], [5.558, 3.204, 21.989], [0.315, 5.689, 23.764], [2.054, 1.729, 23.375], [0.519, 4.273, 20.164], [5.501, 3.41, 19.062], [6.083, 10.124, 14.235], [4.086, 9.91, 15.393], [0.309, 9.57, 22.269], [0.303, 0.435, 23.744], [9.06, 6.986, 23.389], [9.195, 7.28, 19.717], [7.307, 4.322, 22.286], [6.541, 4.164, 14.62], [3.805, 2.877, 23.805], [0.312, 8.132, 23.803], [9.969, 10.3, 11.586], [1.954, 1.58, 19.309], [9.493, 4.603, 15.718], [8.683, 0.473, 16.814], [8.102, 6.271, 16.027], [9.999, 1.935, 12.83], [4.937, 2.848, 14.314], [2.014, 10.18, 16.208], [6.48, 8.705, 15.609], [4.761, 6.4, 15.878], [8.088, 3.352, 12.96], [2.616, 5.822, 16.032], [8.127, 10.247, 14.211], [8.7, 2.571, 15.048], [7.252, 7.229, 20.145], [8.634, 8.64, 16.113], [0.829, 3.918, 16.266], [1.226, 1.534, 15.1], [9.072, 0.092, 19.216], [7.256, 3.896, 20.114]]}, "structure_after_r2SCAN": {"cell_angstrom": [10.5, 10.5, 29.0], "elements": "Si O O Si O O O O O O O O O O Si O O O O Si O Si O Si O O O Si O O Si O Si Si O O O O O Si O O Si Si Si Si Si O O O O O O Si Si O O O Si Si Si Si O O O O O O Si Si O O O O O Hf O O Hf Hf O O O Hf Hf O Hf O Hf O O Hf O O O O O O O O O O Hf Hf O Hf O Hf Hf Hf O O Hf O O O O O O O O Hf O O O O O O Hf O O Hf O Hf Hf O Hf O Hf Hf Hf O O O O Lu Lu O O O Lu Lu O O Ho Lu O O O Ho O O Lu O", "tags": "01100000110010110111111101010010011001101110101111100110110000110000011012222112121222122211122222122121112111112111221112112121122211112221212211111111111111111111", "positions_angstrom": [[5.218, 5.362, 7.955], [1.117, 6.223, 11.606], [8.031, 3.86, 9.206], [4.324, 3.213, 6.066], [1.137, 1.319, 5.882], [6.629, 0.207, 6.084], [0.399, 10.289, 8.036], [4.559, 6.758, 7.396], [4.235, 5.258, 11.724], [4.111, 2.699, 11.859], [2.836, 3.386, 5.424], [2.194, 7.564, 6.612], [0.779, 8.108, 9.898], [7.838, 1.337, 8.202], [1.411, 3.058, 9.319], [9.394, 6.097, 10.025], [4.456, 1.588, 6.195], [8.955, 9.182, 9.598], [5.364, 8.888, 12.921], [10.213, 1.428, 11.16], [5.529, 5.366, 9.528], [4.478, 9.78, 9.39], [4.09, 0.43, 10.495], [5.078, 1.559, 11.144], [0.028, 6.51, 5.464], [7.453, 9.361, 11.719], [10.154, 7.907, 7.617], [10.485, 7.019, 10.84], [5.563, 3.87, 5.19], [4.366, 4.037, 7.489], [3.191, 4.027, 11.567], [4.326, 9.26, 6.243], [7.028, 4.199, 5.892], [9.336, 4.816, 9.035], [3.389, 8.213, 16.874], [3.38, 8.829, 8.608], [7.637, 2.713, 6.1], [5.44, 8.744, 10.157], [6.638, 4.196, 11.852], [1.472, 2.885, 6.161], [1.69, 6.425, 14.265], [9.563, 7.868, 11.874], [6.082, 8.392, 11.605], [0.607, 7.782, 6.294], [1.139, 5.507, 13.084], [0.201, 0.11, 6.415], [8.989, 9.242, 11.242], [6.419, 6.811, 11.552], [0.935, 1.714, 10.119], [5.926, 1.182, 12.452], [3.847, 3.712, 14.798], [1.792, 2.91, 7.752], [9.182, 0.542, 6.103], [5.779, 5.372, 11.151], [7.636, 2.299, 9.494], [9.522, 5.233, 7.513], [6.109, 2.138, 10.014], [2.644, 3.786, 10.062], [10.381, 8.952, 8.849], [7.81, 1.194, 6.6], [5.103, 0.162, 6.636], [3.623, 8.076, 7.183], [0.118, 3.979, 9.496], [8.709, 1.89, 10.657], [5.194, 0.178, 8.244], [0.514, 9.245, 5.579], [6.644, 5.122, 7.187], [0.252, 3.848, 5.687], [9.777, 5.136, 5.926], [2.584, 2.966, 15.575], [2.044, 4.187, 12.675], [8.309, 4.967, 5.204], [2.516, 10.467, 18.058], [6.405, 8.4, 21.507], [6.406, 5.681, 21.323], [2.908, 6.936, 22.905], [2.907, 5.682, 21.323], [4.329, 7.1, 19.387], [10.005, 3.802, 18.981], [6.403, 1.68, 22.896], [8.113, 9.876, 19.731], [4.653, 0.387, 23.261], [4.577, 9.663, 19.744], [8.154, 9.518, 21.793], [1.155, 4.273, 21.81], [2.902, 3.155, 21.514], [6.319, 0.122, 19.201], [8.152, 2.827, 23.33], [9.902, 1.68, 22.899], [9.905, 3.158, 21.518], [10.901, 2.011, 18.748], [5.368, 8.506, 16.297], [6.677, 1.554, 14.855], [8.154, 8.082, 23.327], [2.898, 0.432, 21.31], [9.909, 5.686, 21.329], [9.902, 0.433, 21.31], [2.907, 8.402, 21.506], [7.484, 1.532, 18.232], [1.153, 2.827, 23.332], [6.403, 0.429, 21.309], [4.659, 4.262, 19.736], [4.655, 4.27, 21.803], [2.914, 8.67, 18.934], [10.25, 5.651, 18.039], [6.404, 7.065, 19.465], [4.656, 8.084, 23.326], [3.044, 5.487, 19.19], [6.906, 5.437, 16.134], [10.342, 0.978, 14.492], [6.546, 5.632, 18.143], [0.765, 9.786, 15.097], [6.406, 6.934, 22.906], [3.082, 2.125, 16.86], [6.274, 8.738, 18.072], [3.493, 4.993, 17.408], [8.152, 0.386, 23.266], [4.658, 5.639, 23.278], [9.839, 8.622, 17.688], [5.063, 1.775, 19.061], [10.121, 5.078, 13.472], [4.656, 9.518, 21.789], [6.38, 3.498, 16.811], [9.041, 3.647, 17.18], [8.156, 5.639, 23.283], [1.743, 7.01, 18.991], [9.906, 8.405, 21.515], [0.954, 9.266, 19.7], [7.977, 2.139, 16.338], [6.405, 3.154, 21.511], [1.163, 5.639, 23.286], [2.902, 1.68, 22.898], [1.415, 4.234, 19.694], [6.281, 3.433, 18.81], [6.645, 10.246, 13.915], [4.758, 10.109, 15.313], [1.157, 9.52, 21.791], [1.15, 0.385, 23.266], [9.908, 6.937, 22.911], [10.179, 7.353, 19.139], [8.155, 4.272, 21.808], [7.176, 4.315, 14.452], [4.653, 2.828, 23.327], [1.16, 8.083, 23.325], [10.147, 10.347, 11.462], [2.799, 1.841, 18.986], [10.105, 4.906, 15.864], [9.342, 0.593, 16.397], [8.58, 6.468, 15.811], [10.327, 2.122, 12.588], [5.574, 3.063, 13.792], [2.687, 10.465, 15.962], [7.119, 8.898, 15.318], [5.357, 6.585, 15.569], [8.66, 3.672, 12.957], [3.248, 5.927, 15.665], [8.736, 10.364, 13.858], [9.348, 2.775, 14.843], [8.308, 7.142, 19.744], [9.283, 8.74, 15.642], [1.57, 4.193, 15.819], [1.839, 1.73, 14.752], [9.901, 0.112, 18.763], [8.101, 3.892, 19.717]]}, "notes_on_the_results": {"known_limit": "Where our DFT code holds a lanthanide's 4f shell in the core, it uses pslibrary's PAW files with an added f projector. That projector was set by agreement with VASP, so a repeat in VASP isn't wholly independent. "}, "run_times": ["melt and quench of 2 cells with the learned potential PET-MAD, 64 runs (164 atoms): 2,231 to 6,120 s each on 4 vCPUs (AMD EPYC, Intel Xeon).", "r²SCAN relaxation in our DFT code, 128 runs (164 atoms): 119 to 1,340 s each on 16 vCPUs (AMD EPYC, Intel Xeon).", "HSE06 single point in our DFT code, 4 runs (164 atoms): 562 to 1,025 s each on 16 vCPUs (AMD EPYC, Intel Xeon)."]}